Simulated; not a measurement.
{"formula": "Sr2Ge3O8", "space_group": "C2/m", "property": "refractive index and optical absorption", "method": {"name": "r²SCAN by independent particles, moved to HSE06's gap, without excitons, local fields, phonons or spin–orbit coupling", "program": "dft", "known_error": "In our tests on 54 crystals with direct gaps over 1.2 eV, it missed the refractive index measured below the gap by 3% on average, while Abbe numbers were about a quarter too high, and absorption near the edge was often only half the measured."}, "notes": ["The remaining notes are on the crystal's structure and ground state.", "The gap in r²SCAN is typically 20 to 30% too narrow, by our tests."], "values": {"refractive_index_at_long_wavelengths": 1.81, "electronic_permittivity": 3.27, "refractive_index_at_589_nm": 1.83, "refractive_index_at_589_nm_by_polarisation": {"at 11° from a": 1.82, "at 30° from c": 1.84, "along b": 1.84}, "birefringence_at_long_wavelengths": 0.026, "birefringence_at_589_nm": 0.027, "abbe_number": 51, "onset_of_direct_absorption_at_1_per_μm_eV": 5.08, "onset_above_band_gap_eV": 0.41, "onset_of_direct_absorption_at_10_per_μm_eV": 6.08, "direct_absorption_at_589_nm_per_μm": 0, "efficiency_of_an_ideal_solar_cell_0.5_μm_thick_by_direct_absorption_percent": 0.0}, "structure": {"cell": {"a": 11.768, "b": 5.972, "c": 4.97, "beta": 109.84}, "sites": [["Sr", "4i", 0.2778, 0, 0.8311], ["Ge", "2a", 0, 0, 0], ["Ge", "4h", 0, 0.2639, 0.5], ["O", "4i", 0.0936, 0, 0.3969], ["O", "4i", 0.3983, 0, 0.5254], ["O", "8j", 0.0904, 0.218, 0.8828]], "relaxed_in": "r²SCAN", "starting_structure": "a calculated one from the Alexandria database"}, "ground_state": {"method": "r²SCAN", "program": "dft", "energy_above_hull_meV_per_atom": 51, "magnetic_order": "none"}, "notes_on_the_results": {"notes": ["Every transition is moved up by 1.13 eV, which makes the least direct gap 5.00 eV, as in HSE06. The band gap in HSE06 is 4.67 eV, and without phonons nothing is absorbed between the two.", "The transition across r²SCAN's least direct gap, at Γ, is allowed: its Kane energy 2|p|²/m is 1.2 eV, as a mean over polarisations.", "Some polarisation reaches 1 per μm at 5.00 eV, and at 5.40 eV all of them do, a spread of 0.40 eV.", "Up to 12 eV, the mean ε₂, smoothed, has a peak of 4.7 at 11.6 eV.", "The onsets share the error of HSE06's gap. In our tests on crystals other than halides to which it gave 4 to 6 eV, HSE06 missed 14 measured band gaps by 0.4 eV on average, nearly always too narrow, and 28 edges of absorption by as much, either way."]}, "run_times": {"this_property": ["HSE06 single point with band energies (13 atoms, 32 k-points, bands at 2 k-points): 23 s on 16 vCPUs (AMD EPYC).", "r²SCAN single point with independent-particle optics, 2 runs (13 atoms, 120 k-points): 9 s (1 k-point for the optics, 33 empty bands) and 1.8 min (47 empty bands) on 4 vCPUs (AMD EPYC).", "Together these used 14 vCPU-minutes."]}}